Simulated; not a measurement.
{"material": "amorphous SiO₂/largely crystalline HfO₂ with an oxide layer of 50% Be and 50% Ti", "family": "dipole layers between amorphous silica and largely crystalline hafnia", "design": {"dopant": "Ti", "codopant": "Be", "share": 50}, "added_cations_1e14_per_cm2": {"Be": 3.63, "Ti": 3.63}, "method": "Learned potentials made this structure. NEP89 quenched the two films, and PET-MAD relaxed them, and then, with every mass set to 25 u, melted the middle of the stack at 5000 K, held it at 3200 K for 4.5 ps, cooled it to 1400 K in 9 ps and then to 100 K, and relaxed it. r²SCAN at 500 eV (PAW, Γ point, dipole correction) then relaxed it for up to 12 steps, towards 0.12 eV/Å. Atoms tagged 0 stayed where the potentials put them, and those tagged 2 moved as one body. The undoped stacks' and crystalline oxides' values were calculated beforehand in the DFT code, with the same PAW files. A threshold shift is the vacuum step of a blank, which is the same stack with a layer of HfO₂, less this stack's.", "check_against_measurements": "This method missed its check: for six elements, differences between mean shifts were 0.32 V off, where 0.25 was allowed and predicting no change gives 0.44. That supports a large change's direction, and not its size. The other quantities are unchecked. No measured shift was compared for Be. Measured with Ti alone, in other stacks: about +0.25 V for 1 nm of its oxide (Maeng et al., Applied Physics Letters 96, 082905, 2010).", "limits": "There is no silicon channel, gate metal or fixed charge, and the layer was put at the interface by hand. The potentials have no explicit long-range electrostatics. PET-MAD's energies favour large dipoles more than r²SCAN's do, so it probably exaggerates differences between layers. The slab's free faces can set its gap. The melt's height is fixed by an assumed volume for each oxide, which the added thickness mostly repeats.", "note": "This is one small glass. Its step scatters from glass to glass by 0.6 to 1.2 V, depending on the layer, so only the mean of many is a prediction. A state's shares are as the DFT code divides it among the atoms, and another division would give other shares.", "zero_of_the_shifts": "The blank only adds HfO₂ to HfO₂, which should shift nothing, yet its vacuum step lies 0.26 ± 0.05 V from that of the stack with no layer, for an unknown cause. So the zero of these shifts is unsure by about that much, and those from the blank were mostly more negative than the measured ones.", "threshold_shift_of_all_cells_V": {"mean": 0.081, "standard_error": 0.068, "cells": 128, "mean_from_the_stack_with_no_layer": 0.345}, "r2SCAN": {"vacuum_step_hafnia_less_silica_eV": -1.834, "slab_gap_eV": 1.889, "highest_filled_state_shares": {"O": 0.9, "Si": 0.0, "Hf": 0.01, "Be": 0.08, "Ti": 0.02}, "lowest_empty_state_shares": {"O": 0.2, "Si": 0.0, "Hf": 0.03, "Be": 0.0, "Ti": 0.77}, "threshold_shift_V": -0.11, "largest_force_left_eV_per_angstrom": 1.043, "dopants": {"Be": {"effective_coordination_number": 3.24, "oxygen_bond_angstrom": 1.584, "share_of_its_oxygens_on_Si": 0.27, "share_of_its_oxygens_on_Hf": 0.73}, "Ti": {"effective_coordination_number": 3.92, "oxygen_bond_angstrom": 1.851, "share_of_its_oxygens_on_Si": 0.33, "share_of_its_oxygens_on_Hf": 0.6}}, "Si_O_Si_bridges": 40, "oxygens_on_one_Si": 16, "O_O_bonds": 0}, "structure_from_the_learned_potentials": {"cell_angstrom": [10.5, 10.5, 28.0], "elements": "O O O O O Si Si O Si Si Si Si O O O O O O Si O O O Si O Si Si O Si Si O O O O O O Si O O O O Si O O O O Si Si Si O O O Si Si Si O O O O O O O Si O O O Si O O Si Si O O Hf Hf O Hf Hf O Hf O O O O O Hf O O O O Hf O O Hf Hf Hf Hf Hf O Hf O O Hf Hf O O O O O O O O Hf O O Hf O Hf O O O O O Hf O O Hf O O O O O Hf O O O O Hf O Hf O O O Hf O Be Be O O Be Ti O O O Ti Ti O Be O O O O Ti O O", "tags": "11100010101011010011110001001100010111001110101101010011110111000111000021212112221112111112212111112221211122222222222121111112212221112112122211111111111111111111", "positions_angstrom": [[7.151, 0.734, 9.588], [1.078, 8.078, 9.262], [9.27, 8.098, 12.373], [3.056, 2.138, 5.139], [9.836, 2.84, 7.432], [6.588, 8.017, 8.389], [9.032, 6.616, 11.763], [6.633, 6.939, 7.185], [2.684, 8.244, 9.138], [5.746, 5.693, 6.697], [6.098, 1.536, 10.567], [9.728, 3.36, 5.878], [9.039, 9.811, 10.448], [5.5, 7.866, 12.22], [7.892, 8.933, 8.234], [2.171, 0.929, 11.325], [4.562, 0.267, 6.307], [6.863, 2.815, 7.372], [6.041, 6.625, 11.196], [0.352, 2.955, 11.854], [4.801, 0.635, 10.972], [6.412, 7.349, 9.815], [1.737, 2.535, 5.973], [1.404, 1.349, 7.049], [3.181, 6.99, 6.552], [0.513, 6.599, 9.63], [0.522, 5.616, 8.381], [4.098, 9.515, 7.173], [8.836, 9.637, 12.06], [3.627, 9.607, 12.743], [2.936, 9.624, 8.325], [5.341, 8.984, 8.062], [10.031, 4.957, 6.003], [2.812, 0.691, 15.581], [1.696, 6.51, 6.151], [1.388, 2.263, 10.784], [3.395, 8.191, 10.586], [2.312, 6.051, 15.366], [3.284, 7.019, 8.187], [5.412, 4.876, 8.058], [2.693, 1.878, 14.518], [0.525, 1.753, 9.525], [6.624, 2.14, 11.969], [1.871, 3.975, 6.741], [3.722, 1.652, 13.272], [6.883, 3.196, 5.777], [6.617, 3.099, 13.304], [3.582, 0.599, 12.044], [3.531, 8.483, 6.05], [7.149, 3.507, 16.983], [0.426, 2.668, 5.017], [3.837, 8.116, 12.139], [5.512, 3.273, 8.172], [0.095, 1.511, 8.005], [9.525, 6.657, 10.213], [7.455, 6.148, 11.81], [2.537, 3.36, 10.348], [8.217, 3.494, 13.342], [6.562, 4.777, 5.648], [7.342, 9.821, 12.701], [9.692, 0.29, 12.765], [8.39, 10.263, 9.038], [9.449, 0.382, 7.907], [4.343, 6.039, 5.972], [8.344, 2.953, 5.17], [7.449, 2.216, 15.979], [5.578, 2.804, 9.695], [3.356, 6.903, 13.042], [0.892, 5.282, 6.843], [4.426, 1.811, 5.93], [4.299, 2.592, 7.353], [5.72, 2.302, 5.082], [7.47, 1.756, 22.553], [0.501, 2.363, 18.978], [2.217, 0.612, 22.972], [5.734, 5.187, 17.388], [3.97, 1.762, 22.552], [4.144, 3.932, 17.486], [7.678, 7.896, 18.642], [2.214, 5.866, 22.98], [0.467, 3.016, 20.974], [9.217, 8.306, 22.922], [9.361, 4.18, 19.369], [7.291, 7.695, 14.64], [2.499, 10.412, 17.309], [5.722, 0.612, 22.976], [1.143, 1.721, 14.166], [2.895, 3.436, 15.064], [0.353, 0.199, 17.656], [4.081, 2.588, 18.857], [3.983, 8.956, 17.366], [0.465, 5.541, 21.166], [3.965, 7.016, 22.55], [0.483, 8.501, 18.743], [9.218, 9.673, 21.443], [3.887, 5.256, 14.22], [0.374, 5.369, 18.706], [5.235, 6.665, 18.682], [7.31, 2.69, 18.947], [9.596, 7.003, 18.95], [9.215, 5.864, 22.983], [0.466, 1.759, 22.553], [5.719, 9.677, 21.447], [5.78, 1.635, 19.396], [5.717, 5.868, 22.979], [1.408, 8.486, 16.887], [7.36, 6.566, 17.197], [9.078, 1.604, 18.928], [7.47, 0.291, 21.155], [5.717, 3.054, 22.927], [9.218, 3.05, 22.935], [2.216, 9.68, 21.444], [2.214, 8.307, 22.916], [0.466, 8.267, 20.963], [7.468, 7.013, 22.552], [0.466, 0.294, 21.157], [9.217, 4.423, 21.46], [7.477, 3.014, 20.974], [5.713, 8.308, 22.922], [0.052, 4.019, 14.17], [3.968, 8.268, 20.964], [0.452, 6.017, 16.825], [9.824, 2.041, 13.623], [1.905, 4.121, 19.394], [2.239, 9.437, 19.338], [1.143, 4.414, 15.727], [0.48, 3.498, 17.366], [7.472, 8.263, 20.966], [3.966, 5.54, 21.167], [8.612, 5.498, 15.093], [3.971, 0.294, 21.16], [5.717, 4.428, 21.458], [2.219, 3.053, 22.927], [2.298, 1.534, 18.711], [4.383, 0.936, 17.514], [5.432, 4.191, 13.343], [0.465, 7.015, 22.549], [7.201, 1.032, 17.154], [3.68, 7.766, 18.951], [9.216, 0.607, 22.973], [9.194, 9.511, 19.308], [7.469, 5.54, 21.166], [2.214, 4.426, 21.456], [3.969, 3.016, 20.97], [9.079, 4.818, 13.881], [1.488, 7.06, 16.257], [8.965, 1.831, 15.535], [9.886, 5.508, 12.537], [0.612, 4.393, 12.648], [5.59, 10.139, 17.248], [1.64, 6.008, 10.634], [8.308, 9.086, 17.108], [5.775, 9.781, 15.45], [9.011, 0.146, 17.671], [2.993, 4.947, 11.138], [5.945, 4.206, 19.332], [7.826, 6.58, 15.646], [4.791, 5.616, 11.014], [6.118, 9.281, 18.877], [5.078, 5.822, 15.632], [2.287, 4.564, 12.73], [6.354, 8.89, 13.941], [6.455, 2.218, 14.71], [1.887, 6.861, 18.995]]}, "structure_after_r2SCAN": {"cell_angstrom": [10.5, 10.5, 28.0], "elements": "O O O O O Si Si O Si Si Si Si O O O O O O Si O O O Si O Si Si O Si Si O O O O O O Si O O O O Si O O O O Si Si Si O O O Si Si Si O O O O O O O Si O O O Si O O Si Si O O Hf Hf O Hf Hf O Hf O O O O O Hf O O O O Hf O O Hf Hf Hf Hf Hf O Hf O O Hf Hf O O O O O O O O Hf O O Hf O Hf O O O O O Hf O O Hf O O O O O Hf O O O O Hf O Hf O O O Hf O Be Be O O Be Ti O O O Ti Ti O Be O O O O Ti O O", "tags": "11100010101011010011110001001100010111001110101101010011110111000111000021212112221112111112212111112221211122222222222121111112212221112112122211111111111111111111", "positions_angstrom": [[7.231, 0.709, 9.546], [1.144, 8.056, 9.359], [9.53, 8.015, 12.364], [3.056, 2.138, 5.139], [9.836, 2.84, 7.432], [6.588, 8.017, 8.389], [9.168, 6.541, 11.785], [6.633, 6.939, 7.185], [2.74, 8.24, 9.161], [5.746, 5.693, 6.697], [6.176, 1.476, 10.518], [9.728, 3.36, 5.878], [9.143, 9.76, 10.422], [5.647, 7.869, 12.226], [7.892, 8.933, 8.234], [2.306, 0.888, 11.228], [4.562, 0.267, 6.307], [6.863, 2.815, 7.372], [6.166, 6.608, 11.209], [0.6, 2.894, 11.859], [4.912, 0.507, 10.872], [6.466, 7.326, 9.812], [1.737, 2.535, 5.973], [1.404, 1.349, 7.049], [3.181, 6.99, 6.552], [0.586, 6.56, 9.652], [0.522, 5.616, 8.381], [4.098, 9.515, 7.173], [9.119, 9.557, 12.038], [3.639, 9.541, 12.682], [2.936, 9.624, 8.325], [5.341, 8.984, 8.062], [10.031, 4.957, 6.003], [3.276, 0.532, 15.558], [1.696, 6.51, 6.151], [1.545, 2.232, 10.698], [3.536, 8.113, 10.567], [2.68, 5.738, 15.31], [3.284, 7.019, 8.187], [5.412, 4.876, 8.058], [3.112, 1.746, 14.53], [0.559, 1.754, 9.519], [6.762, 1.95, 11.933], [1.871, 3.975, 6.741], [3.947, 1.534, 13.158], [6.883, 3.196, 5.777], [6.908, 2.883, 13.27], [3.701, 0.498, 11.943], [3.531, 8.483, 6.05], [7.734, 3.249, 16.946], [0.426, 2.668, 5.017], [3.963, 8.055, 12.138], [5.512, 3.273, 8.172], [0.095, 1.511, 8.005], [9.594, 6.586, 10.225], [7.575, 6.158, 11.845], [2.667, 3.335, 10.241], [8.523, 3.22, 13.204], [6.562, 4.777, 5.648], [7.652, 9.742, 12.735], [10.075, 0.162, 12.705], [8.443, 10.227, 9.038], [9.449, 0.382, 7.907], [4.343, 6.039, 5.972], [8.344, 2.953, 5.17], [7.868, 1.966, 15.921], [5.617, 2.765, 9.692], [3.542, 6.841, 13.059], [0.892, 5.282, 6.843], [4.426, 1.811, 5.93], [4.299, 2.592, 7.353], [5.72, 2.302, 5.082], [7.991, 1.295, 22.512], [1.044, 2.006, 18.892], [2.738, 0.151, 22.932], [6.122, 4.714, 17.187], [4.49, 1.302, 22.512], [4.838, 3.184, 17.28], [8.169, 7.54, 18.693], [2.735, 5.405, 22.94], [0.988, 2.555, 20.933], [9.738, 7.845, 22.881], [9.89, 3.758, 19.327], [7.613, 7.579, 14.692], [3.007, 10.032, 17.203], [6.243, 0.151, 22.935], [1.5, 1.845, 14.387], [3.419, 3.298, 14.998], [0.764, -0.152, 17.547], [4.666, 2.072, 18.818], [4.478, 8.517, 17.145], [0.986, 5.08, 21.125], [4.486, 6.555, 22.51], [1.017, 8.087, 18.691], [9.739, 9.213, 21.403], [4.256, 5.115, 14.109], [0.877, 4.994, 18.626], [5.097, 5.841, 18.42], [7.824, 2.372, 18.881], [10.06, 6.619, 18.877], [9.736, 5.403, 22.942], [0.987, 1.298, 22.513], [6.24, 9.216, 21.407], [6.38, 1.19, 19.361], [6.238, 5.407, 22.939], [1.853, 8.134, 16.808], [7.628, 6.31, 17.249], [9.582, 1.214, 18.938], [7.991, -0.17, 21.114], [6.238, 2.593, 22.887], [9.739, 2.59, 22.895], [2.737, 9.219, 21.403], [2.735, 7.846, 22.876], [0.987, 7.806, 20.923], [7.989, 6.552, 22.512], [0.987, -0.167, 21.117], [9.738, 3.962, 21.42], [7.998, 2.553, 20.934], [6.234, 7.847, 22.882], [0.233, 3.974, 14.152], [4.489, 7.807, 20.923], [0.828, 5.64, 16.739], [10.183, 1.914, 13.568], [2.391, 3.703, 19.331], [2.743, 9.069, 19.251], [1.541, 4.056, 15.588], [0.99, 3.137, 17.279], [7.993, 7.802, 20.925], [4.487, 5.079, 21.126], [8.508, 5.195, 14.97], [4.492, -0.167, 21.119], [6.238, 3.967, 21.417], [2.74, 2.592, 22.887], [2.798, 1.129, 18.611], [4.901, 0.382, 17.598], [5.759, 4.003, 13.28], [0.986, 6.554, 22.509], [7.69, 0.798, 17.107], [4.256, 7.472, 18.862], [9.737, 0.146, 22.933], [9.683, 9.094, 19.219], [7.99, 5.079, 21.126], [2.735, 3.966, 21.416], [4.49, 2.555, 20.93], [9.215, 4.62, 13.835], [1.871, 6.7, 16.202], [9.35, 1.6, 15.395], [10.002, 5.392, 12.515], [0.784, 4.353, 12.639], [6.129, 9.615, 17.213], [1.702, 5.928, 10.645], [8.265, 8.935, 17.274], [6.121, 9.644, 15.392], [9.445, -0.151, 17.719], [3.115, 4.899, 11.089], [6.426, 3.798, 19.29], [7.944, 6.338, 15.627], [4.936, 5.567, 11.092], [6.271, 8.526, 19.039], [5.446, 5.582, 15.546], [2.482, 4.486, 12.696], [6.684, 8.745, 13.917], [6.804, 2.035, 14.701], [2.322, 6.497, 18.919]]}, "run_times": ["melt and quench of 2 cells with the learned potential PET-MAD, 64 runs (164 atoms): 2,217 to 6,527 s each on 4 vCPUs (AMD EPYC, Intel Xeon).", "r²SCAN relaxation, 128 runs (164 atoms): 104 to 839 s each on 16 vCPUs (AMD EPYC, Intel Xeon).", "HSE06 single point, 4 runs (164 atoms): 380 to 562 s each on 16 vCPUs (AMD EPYC)."]}